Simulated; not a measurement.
{"formula": "FePtCu", "space_group": "Imm2", "property": "relaxed structure and formation energy", "method": {"name": "r²SCAN", "program": "our DFT code", "known_error": "On magnetic metals in our tests, it missed measured formation enthalpies by 0.08 eV per atom and volumes by 2% on average. Its competing phases and elements may have used any of our builds. Put on one zero, their energies agreed within 0.13 meV per atom in nine of ten, but about one magnetic run in fifty ended in another state."}, "notes": ["A learned potential took the relaxation's first steps, and DFT finished it. No distortion of lower symmetry was looked for, except any that an order of spins or orbitals brings, so the crystal may be unstable against one.", "The values with spin–orbit coupling rest on a further run, with no atom moved and the spins started along c. All the others leave it out. In our tests on six compounds, our DFT code and VASP differed by 0.01 eV per atom on average in the coupling's effect on the formation energy.", "The hull is built from a list of measured and predicted phases of these elements, in the same method. Most of those were relaxed by a learned potential and then loosely by DFT, which in a few left the potential's cell as it was.", "In our tests the cohesive energies of 22 transition metals missed by 0.4 eV per atom on average, and a compound carries its elements' errors in proportion.", "The states at the Fermi level are averaged over about 0.1 eV.", "The formation energy is relative to ferromagnetic bcc Fe, fcc Pt and fcc Cu.", "Our list of phases has no other structure of this formula, so none was compared.", "r²SCAN puts the magnetic metals Cr, Fe and Co too low in energy beside many of their compounds, so one that has been made can seem unstable, most of all where that element is among its competing phases. In our tests, the formation energies of CoSb, Co₂P, Zr₂Co, HfCo₂, FeGe, FeSi and Cr₃Si lay about 0.1 to 0.2 eV per atom above measured ones, but those of Pt's alloys with Cr or Fe (CrPt₃, FePt, FePt₃ and Fe₃Pt) lay about as far below.", "r²SCAN can give a metal moments that are too large, or that the real one lacks, and can choose the wrong order."], "values": {"formation_energy_eV_per_atom": -0.208, "energy_above_hull_meV_per_atom": 24, "cohesive_energy_eV_per_atom": 4.96, "band_gap_eV": 0.0, "states_at_fermi_level_per_eV_per_atom": 0.48, "unenhanced_sommerfeld_coefficient_mJ_per_K2_per_mol_of_atoms": 1.14, "density_g_per_cm3": 13.24, "volume_Å3_per_atom": 13.15, "magnetic_order": "ferromagnetic", "kind_of_order_is_decided_in_this_method": true, "net_moment_μB_per_formula_unit": 3.53, "formation_energy_with_spin_orbit_eV_per_atom": -0.198, "band_gap_with_spin_orbit_eV": 0.0, "states_at_fermi_level_with_spin_orbit_per_eV_per_atom": 0.5, "dimensions_of_bonding": 3, "is_polar": true, "nearest_neighbours_Å": {"Fe–Cu": 2.63, "Pt–Cu": 2.63}, "neighbours": {"Fe": "5 Cu (4 at 2.63 and 1 at 2.66 Å), 5 Pt (1 at 2.63 and 4 at 2.64 Å) and 2 Fe at 2.71 Å [cuboctahedron]", "Pt": "5 Cu (1 at 2.63 and 4 at 2.64 Å), 5 Fe (1 at 2.63 and 4 at 2.64 Å) and 2 Pt at 2.71 Å [cuboctahedron]", "Cu": "5 Fe (4 at 2.63 and 1 at 2.66 Å), 5 Pt (1 at 2.63 and 4 at 2.64 Å) and 2 Cu at 2.71 Å [cuboctahedron]"}, "lowest_mixture_of_other_formulas": [{"formula": "FePt2Cu", "space_group": "I4/mmm", "share_of_atoms": 0.458, "formation_energy_eV_per_atom": -0.327, "structure_is_from": "OQMD"}, {"formula": "Fe3Pt", "space_group": "Pm-3n", "share_of_atoms": 0.292, "formation_energy_eV_per_atom": -0.207, "structure_is_from": "Alexandria"}, {"formula": "PtCu7", "space_group": "Fm-3m", "share_of_atoms": 0.25, "formation_energy_eV_per_atom": -0.088, "structure_is_from": "Alexandria"}], "energy_above_that_mixture_meV_per_atom": 24}, "structure": {"cell": {"a": 2.712, "b": 3.673, "c": 7.92}, "sites": [["Fe", "2a", 0, 0, 0], ["Pt", "2a", 0, 0, 0.3322], ["Cu", "2a", 0, 0, 0.664]], "relaxed_in": "r²SCAN", "before_relaxation": {"source": "a calculated one from the Alexandria database", "space_group": "Imm2", "cell": {"a": 2.72, "b": 3.713, "c": 7.967}, "sites": [["Fe", "2a", 0, 0, 0], ["Pt", "2a", 0, 0, 0.3329], ["Cu", "2a", 0, 0, 0.6634]]}}, "notes_on_the_results": {"notes": ["The Fe₃Pt in the mixture lies 52 meV per atom below a measured form, which is in space group Pm-3m (COD 1523353)."]}, "run_times": {"relaxation_and_ground_state": ["The learned potential PET-OMat, first guess at the structure, which DFT may not use (3 atoms): 15 s on 4 vCPUs (Intel Xeon).", "Our DFT code, r²SCAN single point, 12 runs: from 9 s (3 atoms, 240 k-points, spin-polarised) to 68 s (6 atoms, 1,120 k-points, spin-polarised) on 4 vCPUs (Intel Xeon), summing to 5.7 min.", "Our DFT code, r²SCAN single point, 4 runs (12 atoms, spin-polarised): from 20 s to 43 s (both of those: 256 k-points, light settings) on 16 vCPUs (Intel Xeon), summing to 1.8 min.", "Our DFT code, r²SCAN relaxation (3 atoms, 960 k-points, spin-polarised, 5 steps): 31 s on 4 vCPUs (Intel Xeon).", "Our DFT code, r²SCAN relaxation, 4 runs (spin-polarised): from 15 s (6 atoms, 480 k-points, 5 steps) to 34 s (12 atoms, 240 k-points, 5 steps) on 16 vCPUs (Intel Xeon), summing to 1.7 min.", "Our DFT code, r²SCAN single point with band energies (3 atoms, 5,184 k-points, bands at 766 k-points, spin-polarised): 40 s on 16 vCPUs (Intel Xeon).", "Our DFT code, r²SCAN single point with density of states (3 atoms, 3,888 k-points, spin-polarised): 24 s on 16 vCPUs (Intel Xeon).", "Our DFT code, r²SCAN+SOC single point with density of states (3 atoms, 3,888 k-points): 94 s on 16 vCPUs (Intel Xeon).", "Together these used 2.1 vCPU-hours."]}}